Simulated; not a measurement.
{"formula": "BaAgIn2Sn", "space_group": "I4mm", "property": "Bader charges", "method": {"name": "r²SCAN, with Bader's analysis of the density", "program": "our DFT code", "known_error": "In our tests on over 100 crystals, our DFT code's and VASP's mean charges of an element differed by 0.01 e in the median, and by about 0.3 e at most, in perchlorates, where our DFT code's match a calculation with all the electrons."}, "notes": ["A Bader charge is not an oxidation state: in a salt it's usually smaller, and in an alloy it also counts how the atoms share the space.", "Our own script averages the atoms' charges, and gives any maximum of the density on a bond between two like atoms of a non-metal or metalloid to those atoms.", "Electrons between the atoms, as in an electride, count as an atom's unless the density has a maximum there.", "The values leave out spin–orbit coupling."], "values": {"mean_charges_e": {"Ba": 1.28, "Ag": -0.6, "In": 0.01, "Sn": -0.7}, "mean_basin_volumes_Å3": {"Ba": 28.9, "Ag": 25.7, "In": 27.0, "Sn": 33.8}}, "structure": {"cell": {"a": 4.792, "c": 12.408}, "sites": [["Ba", "2a", 0, 0, 0], ["Ag", "2a", 0, 0, 0.3849], ["In", "4b", 0, 0.5, 0.2609], ["Sn", "2a", 0, 0, 0.6095]], "relaxed_in": "r²SCAN", "starting_structure": "a calculated one from the Open Quantum Materials Database"}, "ground_state": {"method": "r²SCAN", "program": "our DFT code", "energy_above_hull_meV_per_atom": 0, "magnetic_order": "none"}, "run_times": {"this_property": ["Our DFT code, r²SCAN single point with Bader charges (5 atoms, 800 k-points): 22 s on 4 vCPUs (AMD EPYC)."]}}